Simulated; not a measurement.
{"formula": "ZnPtTeO6", "space_group": "P4_2nm", "property": "electronic permittivity and Born charges", "method": {"name": "HSE06 perturbation theory, with the ions held, on the structure from r²SCAN", "program": "dft", "known_error": "In our tests of HSE06 on 19 crystals without moments, the electronic permittivity was typically 2% from the measured one, and at worst 35% too low."}, "notes": ["The indices and the reflectance, at normal incidence, hold well below the gap and above the vibrations, and the polarisability is by Clausius and Mossotti's relation. A single permittivity is a mean over directions, and the single index and the reflectance follow from the mean electronic permittivity. The principal indices are listed lowest first, and the birefringence is their spread.", "Tensors have x along a and y in the plane of a and b, and a Born tensor is that of the atom at its site's listed position, with a row for each direction of the field. An element's sites are numbered in the structure's order.", "The structure's stability wasn't tested in HSE06.", "The values leave out spin–orbit coupling.", "The remaining notes are on the crystal's structure and ground state.", "The gap of an oxide of Zn, Cd, In or tetravalent Sn in r²SCAN is often half the real one."], "caution": "Some of these results are doubtful; see the notes after them.", "values": {"electronic_permittivity": 5.45, "refractive_index": 2.33, "principal_refractive_indices": [2.258, 2.258, 2.478], "birefringence": 0.22, "reflectance_below_the_gap": 0.16, "electronic_polarisability_Å3_per_formula_unit": 14.1, "electronic_permittivity_tensor": [[5.1, 0, 0], [0, 5.1, 0], [0, 0, 6.14]], "born_charges_e": [{"site": "Zn", "mean": 2.61, "tensor": [[2.5, -0.28, 0], [-0.28, 2.5, 0], [0, 0, 2.82]]}, {"site": "Pt", "mean": 3.33, "tensor": [[3.12, -0.9, 0], [-0.9, 3.12, 0], [0, 0, 3.74]]}, {"site": "Te", "mean": 5.78, "tensor": [[5.73, -0.89, 0], [-0.89, 5.73, 0], [0, 0, 5.88]]}, {"site": "O1", "mean": -1.78, "tensor": [[-1.38, -0.39, -0.42], [-0.39, -1.38, -0.42], [-0.29, -0.29, -2.58]]}, {"site": "O2", "mean": -2.05, "tensor": [[-2.32, -1.29, -0.59], [-1.29, -2.32, -0.59], [-0.11, -0.11, -1.52]]}, {"site": "O3", "mean": -2.02, "tensor": [[-1.98, -0.95, 0.37], [-0.95, -1.98, 0.37], [0.81, 0.81, -2.12]]}]}, "structure": {"cell": {"a": 4.613, "c": 9.292}, "sites": [["Zn", "2a", 0, 0, 0], ["Pt", "2a", 0, 0, 0.3327], ["Te", "2a", 0, 0, 0.6683], ["O", "4c", 0.1882, 0.1882, 0.5041], ["O", "4c", 0.1928, 0.1928, 0.8275], ["O", "4c", 0.2003, 0.2003, 0.1671]], "relaxed_in": "r²SCAN", "starting_structure": "a guess, made by putting other elements into another crystal's structure, and relaxing or resizing it with learned potentials"}, "ground_state": {"method": "r²SCAN", "program": "dft", "energy_above_hull_meV_per_atom": 0, "magnetic_order": "none"}, "notes_on_the_results": {"notes": ["Where the gap without exact exchange is narrow or closed, as it is here, HSE06's electronic permittivity can be far off.", "The remaining notes are on the crystal's structure and ground state.", "Learned potentials relaxed some other structures of this formula and put them higher, and DFT didn't calculate them, so one may still be lower."]}, "run_times": {"this_property": ["HSE06 single point (18 atoms, 75 k-points): 58 s on 16 vCPUs (Intel Xeon).", "HSE06 DFPT permittivity and Born charges with their ground state (18 atoms, 75 k-points, further k-points of its own for the field's response): 2.8 min on 32 vCPUs (Intel Xeon).", "Together these used 1.8 vCPU-hours."]}}